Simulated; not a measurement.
{"title": "A matched pair for the selective deposition of SiO₂: Si(NCO)₄, with BuSH as the inhibitor, on Cu(111) and on Si₃N₄", "precursor": "Si(NCO)₄ [tetrakis(isocyanato)silane]", "inhibitor": "BuSH [butanethiol]", "co-reactant": "H₂O [water]", "series": ["Selective deposition: each precursor, after BuSH [butanethiol], on two surfaces. The first is bare Cu(111), and the second is amorphous Si₃N₄ with 4.3 NH₂ and 4.3 NH per nm²"], "method": "Plane-wave PAW DFT, on periodic slabs. Learned potentials quenched any glass and proposed the poses and paths, and r²SCAN+rVV10 refined the lowest, so it gives the structures, bond lengths and charges. The other functionals' energies are single points on those structures, with hybrids only where the slab has a gap. A lower pose or path may exist, and only a few sorts of first reaction were searched. On a layer those were up to three sorts at what is left of the surface, and one attack on the inhibitor.", "known_errors": "Such calculations failed our test of whether they predict a measured selectivity. A kinetic rule, which we fixed beforehand, turned their energies into a call of growth on one surface, on the other, or with no selectivity. It was right for 22 of 50 published cases (44%), where always saying “no selectivity” is right for 25. Of the 25 selective cases it got 6 and had 3 backwards, and it called 9 of the other 25 selective. Where all the functionals agreed it was right for 19 of 38. On 24 further cases it got 11, as does that same guess. This tests the slabs, the energies and that rule together, and says nothing of any one energy's accuracy. The simpler comparisons of rates that are given here weren't tested themselves, and neither they nor the methods' agreement should be read as a forecast of whether or where a film grows. Each surface is one small, ideal patch, which is taken to stay as it is. A rate is that of the most reactive site that was found, however scarce, so a face with few such sites can seem as reactive as one with many. Steps, grain boundaries, dirt, later reactions, the precursor's decomposition in the gas and the growth of nuclei are left out, so a ratio of first steps' rates isn't a film's selectivity. This method's transition states missed our check against measurements: r²SCAN+rVV10 put 18 of 19, mostly of small molecules on silicon and metals, lower against the gas than experiments do, and was off by 0.38 eV on average (76% of their mean size, or 3.7 decades in a rate at 250 °C), and rev-vdW-DF2 by 0.30 eV (59%). A second check judged r²SCAN+rVV10's mean errors by pass marks that we fixed beforehand. Its measurements are mostly of small molecules, and its desorptions mostly of weakly bound ones, near 200 K. The 55 free-energy barriers to desorption from metals were 22% off, mostly too high, which passes, but is no better than guessing one value for all (rev-vdW-DF2 was 30% off, mostly too low, and misses). Without Au and Ag r²SCAN+rVV10's error is 32%, which would miss. The 31 on bare oxides and graphite were 18% off, which passes (rev-vdW-DF2 was 29% off, and misses). The 20 prefactors of desorption were 1.5 decades off, mostly too high, which only just passes, but is no better than guessing one value for all. The 16 free-energy barriers to a first reaction on metals were 26% off, mostly too low, which misses (rev-vdW-DF2 was 26% off, mostly too low, and misses). The 14 free-energy barriers to a layer's decomposition on metals were 51% off, mostly too high, which misses, and is no better than guessing one value for all (rev-vdW-DF2 was 50% off, and misses). The worst was four times too high, in a perfect layer that left its fragments no free site, and 3 more layers gave no value. The 10 chances that a precursor reacts at a collision were 4.2 decades off, too high in 8, which misses, and is no better than guessing one value for all (rev-vdW-DF2 was 4.0 decades off, too high in 8, and misses). About half of those references are our estimates from the dose that saturates a face, whereas the calculation is for its best site. The 12 chances that H₂ or CH₄ reacts at a collision with a metal were 1.6 decades off, too high in 12, which passes (rev-vdW-DF2 was 1.0 decades off, too high in 10, and passes). The 43 full layers' densities were 27% off, which misses. On metals the outcome was right for 42 of 43 molecules that react on heating, and 18 of 27 that leave whole, which misses. Another 5 of its slowest cases hadn't ended. No rate was checked for a precursor of Mo, Ru or Hf, on a native oxide, or for any precursor on a layer. The Si₃N₄ slab isn't in its lowest form. The values here count from the slab as it was prepared, unless they say otherwise.", "definitions": "Energies are electronic ones, in eV, with no zero-point term. A binding energy, a top and a reaction energy count from the surface and the molecule apart, and are negative where they lie lower. A reaction's top is its highest saddle, or what stands in for one, and its products may lie higher still. Its barrier is that top above the whole molecule's bound state, as it's given. No barrier was searched between that state and the gas or a path's start, so the desorption barrier is taken as the binding's size. A reaction's values are those of the site where its path was followed, and its product may lie lower at another. A table of the fastest reaction's rates takes each method's own fastest at each temperature. But on a layer each reaction's way in from the gas was followed too, and gives the top where it's the harder step. A layer's loss counts from the intact layer, with any co-reactant apart. It's that of one of the better-held molecules, so a weaker one may go sooner, and the last ones later. A method that has no value for it is given r²SCAN+rVV10's in the fates. Those and the uptakes are a freshly dosed layer's, before any co-reactant. A star marks what is bound to the surface, and ·H a molecule or ligand that has taken up a hydrogen.", "rates": {"about": "Rates are by transition-state theory, from each named method's energies on r²SCAN+rVV10's structures, with a value for each temperature. The spread is the range of the methods' logarithms. rev-vdW-DF2 and optB88-vdW are close kin, so their agreement shows little. Gases are ideal, with their translation, rigid rotation, symmetry number and spin. Calculated vibrations are r²SCAN+rVV10's harmonic ones, of the whole molecule and of the surface's light atoms that it engages. A small imaginary one counts as real, and any under 50 cm⁻¹ is raised to that. Estimated vibrations come from a rule of ours, which turns a gas's rigid motions into soft vibrations and is fitted to calculated ones, so their prefactors are only typical ones. On 919 calculated states, most of them outside that fit, it misses the free energy's thermal part by 12% on average (about 13-fold in a rate at 280 °C), and by far more with bulky ligands, so it's shifted to match a like calculated state where there is one. For a bulky precursor that is bonded or reacting on an insulator's layer, that shift instead comes from fits of ours to how tightly its structure is held, made on about 4,000 calculated states. With each face left out in turn, they miss those states' thermal part by 5% on average (about threefold in a rate at 250 °C). They're less sure in the most crowded states, and at a top that is no saddle. On a conductor's layer the same fits are used, and are less sure, since they were made on insulators. They're corrected there by half of their mean miss on the clean face, for that precursor or else for others. Every site is taken to cover 0.2 nm², to match the calculated one, to ignore its neighbours and to trap each molecule that strikes it while it's empty. Desorption follows from that by detailed balance. “At once” marks a constant over kT/h, about 10¹³ s⁻¹, where this theory fails and no spread is given. A reaction's rate is how fast an unreacted site is converted for good, if that were its only reaction. A product can fall back until its by-product leaves, or until a further step uses it up, which is assumed to take a second. Only the time that a site spends unreacted is counted, so a rate can exceed that step's. A layer's group that leaves as a molecule counts as lost only once it's in the gas. An H atom that splits off an arriving molecule on a metal is assumed not to return. The rate includes the wait for a molecule, so it can't exceed the collisions, and methods that all reach that limit may still differ on the barrier. Tunnelling, other conformers and a weakly bound molecule's free gliding are left out, so the spread isn't the whole error. These are single steps on an ideal face, and not rates of growth.", "celsius": [150, 250, 350], "pressures_Pa": {"precursor": 10, "inhibitor": 100, "co-reactant": 100}}, "surfaces": {"Cu(111)": {"is": "bare Cu(111)", "work_function_eV": {"r²SCAN+rVV10": 4.93}}, "Si₃N₄": {"is": "amorphous Si₃N₄ with 4.3 NH₂ and 4.3 NH per nm²", "note": "This is one patch of 1.2 nm² of one glass, whose sites differ from each other and from other patches'. Its top has tetrahedra that share an edge, which may be unusually reactive.", "slab's_band_edges_from_the_vacuum_eV": {"r²SCAN+rVV10": {"highest_filled": -4.53, "lowest_empty": -0.76}, "HSE06-D3(BJ)": {"highest_filled": -5.15, "lowest_empty": -0.75}}}}, "precursor_on_the_clean_surfaces": {"Cu(111)": {"cell": "0.88 nm², 64 atoms before the gas, 4×4 k-points and 540 eV", "whole_molecule": {"held_by": "no bond or hydrogen bond, going by distances", "shortest_distances_Å": {"its N to the face's Cu": 3.08}, "bader_charge_of_the_bound_molecule_e": -0.1, "binding_energy_eV": {"r²SCAN+rVV10": -0.8, "rev-vdW-DF2": -0.54, "optB88-vdW": -0.74, "spread": "0.26 eV (32%)"}, "vibrations": "calculated", "desorption": {"log10_prefactor_per_second_at_250_C": 17.4, "log10_rate_constant_per_second": {"r²SCAN+rVV10": [9.0, 10.7, 11.7], "rev-vdW-DF2": [12.2, "at once", "at once"], "optB88-vdW": [9.7, 11.2, 12.2], "spread": [3.2, null, null]}}}, "fastest_reaction_by_r²SCAN+rVV10_at_250_C": {"equation": "Si(NCO)₄ → Si(NCO)₃* + NCO*", "doubts": ["Some of these results are doubtful; see the notes after them."], "sort": "scission of its Si–NCO bond", "lengths_at_its_top_Å": {"Si–N, parting": 1.81}, "bader_charge_of_the_gas's_atoms_at_its_end_e": -0.8, "reaction_energy_eV": {"r²SCAN+rVV10": -1.02, "rev-vdW-DF2": -0.45, "optB88-vdW": -0.56, "spread": "0.57 eV (56%)"}, "vibrations": "calculated", "log10_prefactor_per_second_at_250_C": 11.4, "notes_on_the_results": {"doubts": ["Its saddle is DFT's version of a proposed path's top, and wasn't joined to the reactants and the product, so a higher one may lie on the way."]}}}, "Si₃N₄": {"cell": "1.16 nm², 105 atoms before the gas, 1×1 k-points and 540 eV", "whole_molecule": {"held_by": "2 hydrogen bonds between its O and the face's H", "shortest_distances_Å": {"its O to the face's H": 2.14}, "bader_charge_of_the_bound_molecule_e": -0.06, "binding_energy_eV": {"r²SCAN+rVV10": -0.98, "rev-vdW-DF2": -0.81, "optB88-vdW": -1.07, "HSE06-D3(BJ)": -1.08, "ωB97M-V": -1.07, "spread": "0.27 eV (28%)"}, "vibrations": "calculated", "desorption": {"log10_prefactor_per_second_at_250_C": 19.4, "log10_rate_constant_per_second": {"r²SCAN+rVV10": [9.0, 11.0, 12.3], "rev-vdW-DF2": [11.0, 12.6, "at once"], "optB88-vdW": [8.0, 10.2, 11.7], "HSE06-D3(BJ)": [7.8, 10.1, 11.5], "ωB97M-V": [7.9, 10.1, 11.6], "spread": [3.2, 2.5, null]}}}, "fastest_reaction_by_r²SCAN+rVV10_at_250_C": {"equation": "N–H* + Si(NCO)₄ → N–Si(NCO)₃* + HNCO", "sort": "exchange of its NCO with the face's N–H", "lengths_at_its_top_Å": {"N–H, parting": 1.04, "Si–N, parting": 2.55, "H–N, forming": 2.29, "Si–N, forming": 1.78}, "reaction_energy_with_the_by_product_in_the_gas_eV": {"r²SCAN+rVV10": -0.83, "rev-vdW-DF2": -0.73, "optB88-vdW": -0.93, "HSE06-D3(BJ)": -0.96, "ωB97M-V": -0.92, "spread": "0.23 eV (28%)"}, "desorption_barrier_of_the_by_product_eV": {"r²SCAN+rVV10": 0.58, "rev-vdW-DF2": 0.5, "optB88-vdW": 0.61, "HSE06-D3(BJ)": 0.59, "ωB97M-V": 0.57, "spread": "0.11 eV (19%)"}, "vibrations": "calculated", "log10_prefactor_per_second_at_250_C": 11.1}, "other_reactions": [{"equation": "Si(NCO)₄ → SiC₄N₄O₄*, with new covalent bonds", "doubts": ["Some of these results are doubtful; see the notes after them."], "r²SCAN+rVV10": {"reaction_energy_eV": -1.91}, "notes_on_the_results": {"doubts": ["Bonds changed as its surface was relaxed, so that may differ from its description."]}}]}}, "inhibitor_on_the_clean_surfaces": {"Cu(111)": {"cell": "0.88 nm², 64 atoms before the gas, 4×4 k-points and 510 eV", "whole_molecule": {"held_by": "1 bond between its S and the face's Cu", "shortest_distances_Å": {"its S to the face's Cu": 2.34}, "bader_charge_of_the_bound_molecule_e": 0.05, "binding_energy_eV": {"r²SCAN+rVV10": -1.14, "rev-vdW-DF2": -0.9, "optB88-vdW": -1.0, "spread": "0.24 eV (21%)"}, "vibrations": "calculated", "desorption": {"log10_prefactor_per_second_at_250_C": 17.3, "log10_rate_constant_per_second": {"r²SCAN+rVV10": [4.6, 7.0, 8.7], "rev-vdW-DF2": [7.4, 9.3, 10.6], "optB88-vdW": [6.3, 8.4, 9.9], "spread": [2.8, 2.3, 1.9]}}}, "fastest_reaction_by_r²SCAN+rVV10_at_250_C": {"equation": "BuSH → SBu* + H*, by S–H scission", "doubts": ["Some of these results are doubtful; see the notes after them."], "sort": "scission of its S–H bond", "lengths_at_its_top_Å": {"S–H, parting": 1.67}, "bader_charge_of_the_gas's_atoms_at_its_end_e": -0.68, "vibrations": "calculated", "log10_prefactor_per_second_at_250_C": 13.1, "notes_on_the_results": {"doubts": ["Its reaction energy is that of a lower form of the product, to which no way was calculated."]}}, "other_reactions": [{"equation": "BuSH → SH* + C₄H₉*", "doubts": ["Some of these results are doubtful; see the notes after them."], "notes_on_the_results": {"doubts": ["At 250 °C its product mostly falls back.", "Its reaction energy is that of a lower form of the product, to which no way was calculated."]}}]}, "Si₃N₄": {"cell": "1.16 nm², 105 atoms before the gas, 1×1 k-points and 510 eV", "whole_molecule": {"held_by": "1 hydrogen bond between its H and the face's N and 1 hydrogen bond between its S and the face's H", "shortest_distances_Å": {"its H to the face's N": 2.03, "its S to the face's H": 2.5}, "bader_charge_of_the_bound_molecule_e": -0.04, "binding_energy_eV": {"r²SCAN+rVV10": -0.77, "rev-vdW-DF2": -0.71, "optB88-vdW": -0.87, "HSE06-D3(BJ)": -0.88, "ωB97M-V": -0.77, "spread": "0.17 eV (22%)"}, "vibrations": "calculated", "desorption": {"log10_prefactor_per_second_at_250_C": 17.4, "log10_rate_constant_per_second": {"r²SCAN+rVV10": [9.4, 10.9, 11.9], "rev-vdW-DF2": [10.1, 11.5, 12.4], "optB88-vdW": [8.2, 9.9, 11.1], "HSE06-D3(BJ)": [8.0, 9.8, 11.0], "ωB97M-V": [9.4, 10.9, 11.9], "spread": [2.1, 1.7, 1.4]}}}, "fastest_reaction_by_r²SCAN+rVV10_at_250_C": {"equation": "NH₂* + BuSH → SBu* + NH₃", "sort": "condensation of its S–H with the face's N–H group", "lengths_at_its_top_Å": {"S–H, parting": 2.42, "H–N, forming": 1.02, "Si–S, forming": 2.84}, "reaction_energy_with_the_by_product_in_the_gas_eV": {"r²SCAN+rVV10": -0.19, "rev-vdW-DF2": -0.22, "optB88-vdW": -0.29, "HSE06-D3(BJ)": -0.34, "ωB97M-V": -0.2, "spread": "0.15 eV (79%)"}, "the_same_with_the_product_settled_to_a_lower_form_which_the_rates_do_not_use_eV": {"r²SCAN+rVV10": -0.32, "rev-vdW-DF2": -0.33, "optB88-vdW": -0.42, "HSE06-D3(BJ)": -0.46, "ωB97M-V": -0.36, "spread": "0.14 eV (44%)"}, "desorption_barrier_of_the_by_product_eV": {"r²SCAN+rVV10": 0.54, "rev-vdW-DF2": 0.51, "optB88-vdW": 0.57, "HSE06-D3(BJ)": 0.56, "ωB97M-V": 0.55, "spread": "0.06 eV (11%)"}, "vibrations": "calculated", "log10_prefactor_per_second_at_250_C": 11.6}, "other_reactions": [{"equation": "BuSH → SBu* + H*, by S–H scission, opening one of the face's Si–N bonds", "notes_on_the_results": {"doubts": ["At 250 °C its product mostly falls back."]}}]}}, "inhibitor_layers": {"Cu(111)": {"form": "a layer of C₄H₉S from BuSH, held by S–Cu bonds (BuSH → C₄H₉S* + ½ H₂)", "molecules_in_the_cell": 9, "molecules_per_nm2": 6.1, "height_Å": 7.9, "bonds_to_the_face": {"S–Cu": {"for_each_molecule": 3.0, "mean_Å": 2.31}}, "share_of_the_face_hidden_from_above": 0.97, "widest_opening_from_above_Å": 0.4, "widest_opening_with_one_missing_Å": 2.2, "energy_of_adding_the_first_eV": {"r²SCAN+rVV10": -1.59, "rev-vdW-DF2": -1.2, "optB88-vdW": -1.23, "spread": "0.39 eV (25%)"}, "loss_by_heat": {"equation": "C₄H₉S* → C₄H₉* + S*", "doubts": ["Some of these results are doubtful; see the notes after them."], "reaction_energy_eV": {"r²SCAN+rVV10": 1.39, "rev-vdW-DF2": 1.29, "optB88-vdW": 1.25, "spread": "0.14 eV (10%)"}, "vibrations": "calculated and estimated", "log10_rate_of_crossing_its_top_per_molecule_per_second": {"r²SCAN+rVV10": [-5.1, -1.6, 0.7], "rev-vdW-DF2": [-3.7, -0.5, 1.7], "optB88-vdW": [-3.4, -0.3, 1.9], "spread": [1.7, 1.3, 1.2]}, "notes_on_the_results": {"doubts": ["By r²SCAN+rVV10 at 250 °C its product mostly falls back, so its rate of crossing is an upper limit on its decomposing by this path.", "In C₄H₉S* → C₄H₉* + S* nothing was followed to the gas. Its products lie where the path ended, which may be far above their lowest places. So the molecule may decompose nearly as fast as it crosses that top."]}}, "loss_by_H₂O": {"equation": "C₄H₉S* + H₂O → BuSH + OH*", "doubts": ["Some of these results are doubtful; see the notes after them."], "reaction_energy_with_the_by_product_in_the_gas_eV": {"r²SCAN+rVV10": 1.75, "rev-vdW-DF2": 1.65, "optB88-vdW": 1.76, "spread": "0.11 eV (6%)"}, "the_same_with_the_product_settled_to_a_lower_form_which_the_rates_do_not_use_eV": {"r²SCAN+rVV10": 1.51, "rev-vdW-DF2": 1.42, "optB88-vdW": 1.52, "spread": "0.10 eV (7%)"}, "vibrations": "calculated", "notes_on_the_results": {"doubts": ["A stretch of its way has no located saddle, and a higher one may lie there.", "This is of H₂O's binding. No bound state of the whole molecule was found."]}}}, "Si₃N₄": {"height_Å": 4.0, "bonds_to_the_face": {"S–Si": {"for_each_molecule": 1.0, "mean_Å": 2.16}}, "share_of_the_face_hidden_from_above": 0.75, "widest_opening_with_one_missing_Å": 5.9, "face's_protons_left_in_the_cell": {"N–H": 9}, "energy_of_adding_the_first_eV": {"r²SCAN+rVV10": -0.42, "rev-vdW-DF2": -0.42, "optB88-vdW": -0.54, "HSE06-D3(BJ)": -0.61, "ωB97M-V": -0.45, "spread": "0.19 eV (45%)"}, "notes_on_the_results": {"doubts": ["By r²SCAN+rVV10 this form wouldn't be taken up in 100 s at 100 Pa and then stay for a second, between 100 and 300 °C, so the layer may not form."]}}}, "precursor_on_a_full_layer": {"Si₃N₄": "It wasn't calculated, since this layer isn't shown to stay at any of these temperatures, by any of the methods."}, "precursor_on_a_layer_with_one_molecule_missing": {"Cu(111)": {"note": "These take the layer as given, though r²SCAN+rVV10 doesn't show it to stay at 350 °C.", "cell": "1.48 nm², with 220 atoms in the slab and its layer, 2×2 k-points and a cutoff of 540 eV", "whole_molecule": {"held_by": "no bond or hydrogen bond, going by distances", "shortest_distances_Å": {"its C to an inhibitor's H": 2.63}, "height_of_its_Si_above_the_undisturbed_layer's_highest_heavy_atom_Å": 0.7, "bader_charge_of_the_bound_molecule_e": -0.04, "binding_energy_eV": {"r²SCAN+rVV10": -0.76, "rev-vdW-DF2": -0.6, "optB88-vdW": -0.95, "spread": "0.35 eV (46%)"}, "vibrations": "estimated", "desorption": {"log10_prefactor_per_second_at_250_C": 17.8, "log10_rate_constant_per_second": {"r²SCAN+rVV10": [10.1, 11.6, 12.6], "rev-vdW-DF2": [11.9, "at once", "at once"], "optB88-vdW": [7.8, 9.7, 11.0], "spread": [4.1, null, null]}}}, "fastest_reaction_by_r²SCAN+rVV10_at_250_C": {"equation": "[C₄H₉S]* + Si(NCO)₄ → NCO* + [C₄H₉S]Si(NCO)₃, where the inhibitor's group is in square brackets", "sort": "an attack at the S that anchors the inhibitor, with a ligand going to the face's Cu", "lengths_at_its_top_Å": {"Si–N, parting": 2.62, "Si–S, forming": 2.11}, "reaction_energy_with_the_by_product_in_the_gas_eV": {"r²SCAN+rVV10": 0.96, "rev-vdW-DF2": 0.95, "optB88-vdW": 1.04, "spread": "0.09 eV (9%)"}, "desorption_barrier_of_the_by_product_eV": {"r²SCAN+rVV10": 0.81, "rev-vdW-DF2": 0.68, "optB88-vdW": 1.14, "spread": "0.46 eV (57%)"}, "vibrations": "estimated", "log10_prefactor_per_second_at_250_C": 9.0}}, "Si₃N₄": "It wasn't calculated, since this layer isn't shown to stay at any of these temperatures, by any of the methods."}, "comparison": {"about": "These are calculated steps on ideal slabs, and no forecast of whether or where a film grows, even where the methods agree. A rule that we built on such steps called 22 of 50 published cases of selective deposition rightly (44%), where always saying “no selectivity” gets 25. What follows comes from the same states as the rates above. The precursor's uptake is how often an empty site gains it for at least a second. Where the bound molecule stays that long, every collision is assumed to count, less any that a calculated saddle before that state turns back. Otherwise it's the collisions times the chance of its likeliest reaction that leaves its central atom there. It has a range where a product can fall back or carry that atom off, or where the whole molecule, if it ignored its neighbours, would fill most sites but leaves within a second, as the further step that uses that state up takes a second or no time. Where r²SCAN+rVV10 has a by-product leave within that second, its calculated exit is the further step, and gives no range. By our own criterion the inhibitor stays where a lone molecule takes the layer's form within 100 s at 100 Pa, and then can't return to the gas within a second. A form that loses an H to a metal, or an acidic one to a bare metallic nitride's N or a metal's adsorbed O (whose hop to the metal is assumed), stays instead unless it's over 0.2 eV uphill in free energy, with that H adsorbed or gone as H₂ at 0.1 Pa, and always where we lack the H's energy. The layer is then taken to be complete, unless heat removes one of its molecules, or takes one over the top of a scission on a metal (other than a β hydrogen's), within a second, which may only thin it, and the precursor then has no rate. Nor has it where a form that wouldn't last crosses such a top, or loses one of two fragments other than H, sooner than it returns to the gas. Otherwise, where no form stays the surface is taken to be clean, though a few molecules may still break there, and where only another form does, whose layer wasn't calculated, the precursor has no rate. A layer is full by our own cut-off on what a further molecule gains, and a missing molecule's site is as it was before the inhibitor came. Further bonds, cross-links and reactions of a molecule's leftover ligands are left out, and only a few sorts of loss were searched. A form that has given off a by-product is assumed not to return, though on a hydroxylated oxide it might, by taking a neighbouring OH's proton.", "the_inhibitor's_fate": {"Cu(111)": {"r²SCAN+rVV10": ["stays", "stays", "may decompose"], "rev-vdW-DF2": ["stays", "stays", "may decompose"], "optB88-vdW": ["stays", "stays", "thins or decomposes"]}, "Si₃N₄": {"r²SCAN+rVV10": ["reacts too slowly to stay", "reacts too slowly to stay", "reacts too slowly to stay"], "rev-vdW-DF2": ["reacts too slowly to stay", "reacts too slowly to stay", "reacts too slowly to stay"], "optB88-vdW": ["reacts too slowly to stay", "reacts too slowly to stay", "reacts too slowly to stay"], "HSE06-D3(BJ)": ["reacts too slowly to stay", "reacts too slowly to stay", "reacts too slowly to stay"], "ωB97M-V": ["reacts too slowly to stay", "reacts too slowly to stay", "reacts too slowly to stay"]}}, "log10_of_the_precursor's_uptake_on_Cu(111)_over_that_on_Si₃N₄": {"without the inhibitor": {"r²SCAN+rVV10": [-7.3, -5.7, "-6.0 to -4.2"], "rev-vdW-DF2": [-9.3, "-9.2 to -6.9", "-9.3 to -5.4"], "optB88-vdW": [-11.0, "-10.6 to -8.2", "-10.5 to -6.5"], "spread": [3.7, 4.9, 4.5]}}, "at_250_C": {"the inhibitor": "By r²SCAN+rVV10, on Cu(111) the inhibitor stays, and on Si₃N₄ it reacts too slowly to stay. On Cu(111) heat breaks up a better-held molecule of the layer in very roughly 10^2 s (C₄H₉S* → C₄H₉* + S*, +1.4 eV), though its fragments lie so high, where its path ended, that they would nearly always rejoin. What that leaves can differ from the calculated gap. On Si₃N₄ the inhibitor would react in about 10^4.7 s, so a longer dose or a slightly lower barrier would leave some of it.", "without the inhibitor": "By r²SCAN+rVV10, on Cu(111) the precursor is taken up by reacting (Si(NCO)₄ → Si(NCO)₃* + NCO*), at about 10^-5 s⁻¹. On Cu(111) part of that reaction's way has no calculated top, so the rate may be too high. On Si₃N₄ the precursor is taken up by reacting (N–H* + Si(NCO)₄ → N–Si(NCO)₃* + HNCO), at about 10^0 s⁻¹. Its calculated uptake is at least tenfold faster on Si₃N₄ by all 3 methods."}}, "run_times": {"about": "Measured hours of all the calculations that this pair draws on, most of which other records share. A card is a GPU.", "programs": ["dft", "dft", "PET-MAD-S 1.6.0", "simple-dftd3 1.7"], "r²SCAN+rVV10": {"core_hours": 1597.2}, "rev-vdW-DF2": {"core_hours": 206.61}, "optB88-vdW": {"core_hours": 222.62}, "HSE06-D3(BJ)": {"core_hours": 17.72, "card_hours": 0.07}, "ωB97M-V": {"core_hours": 45.25, "card_hours": 0.13}, "searches, and other runs": {"core_hours": 824.49, "card_hours": 0.26}}}